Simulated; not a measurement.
{"series": "interstitial Na in a stack of SiO₂ on Si₃N₄, by its depth at interface 2, Si₃N₄ under SiO₂", "what_changes": "its depth, and with it the local bonds and strain, and the potential of any built-in field, which in a glass is an accident of this small cell", "about": "These values are gathered from the members' own records, and the series may have further members that aren't given here. A pair of members is compared in the methods that have both. The methods disagree on it if two put it in opposite orders, each by more than any stated margin, and it's otherwise too close to tell if one is within that margin. Signs are counted likewise. A percentage is null where the mean size is within the margin. Agreement between methods doesn't show that they're right.", "quantities": [{"quantity": "the formation energy of charge +1, in eV, with atoms exchanged with their elements and the Fermi level at the valence edge of amorphous Si₃N₄", "methods_and_checks": ["Plane-wave PAW DFT, with waves that fade out about a cutoff of 510 eV and end at 561, the one k-point (¼, ¼, ¼) and 0.01 eV of Gaussian smearing. The meta-GGA r²SCAN and the screened hybrid HSE06 each relaxed all the atoms, at a fixed lattice. Each cell is a periodic stack of 200 to 350 atoms or so, and a charge's images are corrected for in a model of layered dielectrics. Each charge has the lowest form that a search found near that site with the charge kept at the defect. Where a level lies outside the stack's gap, one of its charges is only metastable, and may lie several eV over a form that gives its carrier to the bands. A layer's band edges are calculated apart, in the same functional on a k-mesh, and lined up by the potential at its inner atoms. They are the bulk material's, and lack a thin layer's confinement, though a monolayer's are those of the lone sheet. A crystal's have r²SCAN's shift from spin–orbit coupling, which nothing else has, and a glass's lie in the tails of its bands. Against 10 measured levels of dangling bonds at Si and SiC under SiO₂, HSE06 was 0.58 eV off on average (28% of the gap). That failed our check, as it did no better between like cases than predicting no change. On Si its +1/0 levels were on average 0.31 eV too low (28%), and its 0/−1 levels 0.13 eV too high (12%). On SiC those of a C adatom over a second-layer C, which may not be the measured centre, were 2.01 eV too high (62%). Against 46 measured levels of main-group defects in bulk crystals, placed in the middle of such stacks' channels, HSE06 gave a value for 43, and was 0.13 eV off on average (7% of the gap). That missed our marks, but beat predicting no change between like cases. Against 24 measured levels of transition metals placed likewise, HSE06 was 0.18 eV off on average (13% of the gap). That passed our check. Against 9 measured levels in insulators, which are less surely assigned, HSE06 gave a value for 7, and was 0.54 eV off on average (8% of the insulator's calculated gap), mostly too low. That missed our marks, but beat predicting no change between like cases. Against 36 measured valence offsets at insulators, HSE06 was 0.73 eV off on average (36% of their size), mostly too low. That missed our marks, but beat predicting no change between like cases. HSE06's isotropic hyperfine couplings were a median of 22% from 9 measured ones. That missed our marks, but beat predicting no change between like cases."], "members": [{"member": "2.9 Å into the amorphous SiO₂ from interface 2, Si₃N₄ under SiO₂ (started beside O236)", "HSE06": -3.51, "HISS": -4.08, "r²SCAN": -3.09}, {"member": "2.9 Å into the amorphous SiO₂ from interface 2, Si₃N₄ under SiO₂ (started beside O250)", "HSE06": -3.51, "HISS": -4.08, "r²SCAN": -3.09}, {"member": "2.9 Å into the amorphous SiO₂ from interface 2, Si₃N₄ under SiO₂ (started beside N20)", "HSE06": -3.51, "HISS": -4.08, "r²SCAN": -3.09}, {"member": "1.6 Å into the amorphous SiO₂ from interface 2, Si₃N₄ under SiO₂ (started beside O238)", "HSE06": -3.27, "HISS": -3.86, "r²SCAN": -2.8}, {"member": "4.3 Å into the amorphous Si₃N₄ from interface 2, Si₃N₄ under SiO₂ (started beside N51)", "HSE06": -2.72, "HISS": -3.27, "r²SCAN": -2.29}, {"member": "4.8 Å into the amorphous Si₃N₄ from interface 2, Si₃N₄ under SiO₂ (started beside N40)", "HSE06": -3.62, "HISS": -4.2, "r²SCAN": -3.16}], "agreement": {"margin": 0.05, "all methods": {"on_each_member's_sign": {"agree": 6, "disagree": 0}, "on_each_pair's_order": {"agree": 12, "disagree": 0, "too_close_to_tell": 3}}, "HISS against HSE06": {"on_each_member's_sign": {"agree": 6, "disagree": 0}, "on_each_pair's_order": {"agree": 12, "disagree": 0, "too_close_to_tell": 3}, "mean_difference": -0.572, "mean_absolute_difference_as_percent_of_the_mean_size": 17.0, "mean_absolute_difference_in_changes_between_members_as_percent_of_their_mean_size": 4.4}, "r²SCAN against HSE06": {"on_each_member's_sign": {"agree": 6, "disagree": 0}, "on_each_pair's_order": {"agree": 12, "disagree": 0, "too_close_to_tell": 3}, "mean_difference": 0.437, "mean_absolute_difference_as_percent_of_the_mean_size": 13.0, "mean_absolute_difference_in_changes_between_members_as_percent_of_their_mean_size": 7.3}}}]}